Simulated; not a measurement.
{"series": "P on Sn in SnO₂", "what_changes": "the dopant's concentration, and with it the shape of its ordered array", "about": "These values are gathered from the members' own records, and the series may have further members that aren't given here. A pair of members is compared in the methods that have both. The methods disagree on it if two put it in opposite orders, each by more than any stated margin, and it's otherwise too close to tell if one is within that margin. Signs are counted likewise. A percentage is null where the mean size is within the margin. Agreement between methods doesn't show that they're right.", "quantities": [{"quantity": "free electrons for each dopant, with holes negative", "methods_and_checks": ["Plane-wave PAW calculations in VASP 6.6.1 (our patched build) of ordered supercells with the undoped lattice, on r²SCAN's structures (with rVV10 in a layered host), with no spin–orbit coupling. Our own script unfolds their bands onto the host's."], "members": [{"member": "2.08% of the Sn sites (5.7×10²⁰ cm⁻³)", "r²SCAN": 1.0, "TASK": 1.0, "LAK": 1.0}, {"member": "4.17% of the Sn sites (1.1×10²¹ cm⁻³)", "HSE06": 1.0, "r²SCAN": 1.0, "TASK": 1.0, "LAK": 1.0}, {"member": "6.25% of the Sn sites (1.7×10²¹ cm⁻³)", "note": "In HSE06, r²SCAN, TASK and LAK its effect on the Fermi level is uncertain.", "HSE06": 1.0, "r²SCAN": 1.0, "TASK": 1.0, "LAK": 1.0}], "agreement": {"margin": 0.15, "all methods": {"on_each_member's_sign": {"agree": 3, "disagree": 0}, "on_each_pair's_order": {"agree": 0, "disagree": 0, "too_close_to_tell": 3}}, "TASK against r²SCAN": {"on_each_member's_sign": {"agree": 3, "disagree": 0}, "on_each_pair's_order": {"agree": 0, "disagree": 0, "too_close_to_tell": 3}, "mean_difference": 0.0, "mean_absolute_difference_as_percent_of_the_mean_size": 0.0, "mean_absolute_difference_in_changes_between_members_as_percent_of_their_mean_size": null}, "LAK against r²SCAN": {"on_each_member's_sign": {"agree": 3, "disagree": 0}, "on_each_pair's_order": {"agree": 0, "disagree": 0, "too_close_to_tell": 3}, "mean_difference": 0.0, "mean_absolute_difference_as_percent_of_the_mean_size": 0.0, "mean_absolute_difference_in_changes_between_members_as_percent_of_their_mean_size": null}, "HSE06 against r²SCAN": {"on_each_member's_sign": {"agree": 2, "disagree": 0}, "on_each_pair's_order": {"agree": 0, "disagree": 0, "too_close_to_tell": 1}, "mean_difference": 0.0, "mean_absolute_difference_as_percent_of_the_mean_size": 0.0, "mean_absolute_difference_in_changes_between_members_as_percent_of_their_mean_size": null}}}, {"quantity": "the change in the gap between the host's band edges, at the undoped lattice, in eV", "methods_and_checks": ["Plane-wave PAW calculations in VASP 6.6.1 (our patched build) of ordered supercells with the undoped lattice, on r²SCAN's structures (with rVV10 in a layered host), with no spin–orbit coupling. Our own script unfolds their bands onto the host's. None of these functionals has the carriers' dynamical screening, which narrows a real doped crystal's gap, and only the hybrid has part of their exchange. The gap's narrowing by carriers missed our check: for Si in β-Ga₂O₃ and Zn in GaAs, HSE06 gave only about 12% of that inferred from measurements, and the meta-GGAs about 5%. For 11 isovalent dopants in tetrahedral hosts and In₂O₃, HSE06's change of gap, with the lattice free, always had the measured sign, and a median error of 0.02 eV, or 18% (15 to 34% in the meta-GGAs). It missed our check on the differences between one host's dopants. The array's shape matters. For 147 dopants in two shapes of cell, scaled to one concentration, r²SCAN's change of gap differed by a median of 0.012 eV (28% of it), and for one in ten by over 0.04 eV, or more than its own size. The edges are the host's own, at Γ and at Γ, and each is the mean of any states that the dopant splits, at one k-point of the cell. Its own states, a split-off one or another valley may lie further into the gap."], "members": [{"member": "2.08% of the Sn sites (5.7×10²⁰ cm⁻³)", "r²SCAN": -0.171, "TASK": -0.19, "LAK": -0.181}, {"member": "4.17% of the Sn sites (1.1×10²¹ cm⁻³)", "HSE06": -0.434, "r²SCAN": -0.332, "TASK": -0.367, "LAK": -0.354}, {"member": "6.25% of the Sn sites (1.7×10²¹ cm⁻³)", "note": "In HSE06, r²SCAN, TASK and LAK its effect on the Fermi level is uncertain.", "HSE06": -0.621, "r²SCAN": -0.481, "TASK": -0.535, "LAK": -0.511}], "agreement": {"margin": 0.01, "all methods": {"on_each_member's_sign": {"agree": 3, "disagree": 0}, "on_each_pair's_order": {"agree": 3, "disagree": 0}}, "TASK against r²SCAN": {"on_each_member's_sign": {"agree": 3, "disagree": 0}, "on_each_pair's_order": {"agree": 3, "disagree": 0}, "mean_difference": -0.036, "mean_absolute_difference_as_percent_of_the_mean_size": 11.0, "mean_absolute_difference_in_changes_between_members_as_percent_of_their_mean_size": 11.3}, "LAK against r²SCAN": {"on_each_member's_sign": {"agree": 3, "disagree": 0}, "on_each_pair's_order": {"agree": 3, "disagree": 0}, "mean_difference": -0.0207, "mean_absolute_difference_as_percent_of_the_mean_size": 6.3, "mean_absolute_difference_in_changes_between_members_as_percent_of_their_mean_size": 6.5}, "HSE06 against r²SCAN": {"on_each_member's_sign": {"agree": 2, "disagree": 0}, "on_each_pair's_order": {"agree": 1, "disagree": 0}, "mean_difference": -0.121, "mean_absolute_difference_as_percent_of_the_mean_size": 29.8, "mean_absolute_difference_in_changes_between_members_as_percent_of_their_mean_size": 25.5}}}, {"quantity": "the change in the gap once the lattice is free, in eV", "methods_and_checks": ["Plane-wave PAW calculations in VASP 6.6.1 (our patched build) of ordered supercells with the undoped lattice, on r²SCAN's structures (with rVV10 in a layered host), with no spin–orbit coupling. Our own script unfolds their bands onto the host's. None of these functionals has the carriers' dynamical screening, which narrows a real doped crystal's gap, and only the hybrid has part of their exchange. The gap's narrowing by carriers missed our check: for Si in β-Ga₂O₃ and Zn in GaAs, HSE06 gave only about 12% of that inferred from measurements, and the meta-GGAs about 5%. For 11 isovalent dopants in tetrahedral hosts and In₂O₃, HSE06's change of gap, with the lattice free, always had the measured sign, and a median error of 0.02 eV, or 18% (15 to 34% in the meta-GGAs). It missed our check on the differences between one host's dopants. The array's shape matters. For 147 dopants in two shapes of cell, scaled to one concentration, r²SCAN's change of gap differed by a median of 0.012 eV (28% of it), and for one in ten by over 0.04 eV, or more than its own size. The edges are the host's own, at Γ and at Γ, and each is the mean of any states that the dopant splits, at one k-point of the cell. Its own states, a split-off one or another valley may lie further into the gap. To that is added the undoped host's change of gap, in r²SCAN, under the strain that would free the doped cell."], "members": [{"member": "2.08% of the Sn sites (5.7×10²⁰ cm⁻³)", "r²SCAN": -0.113, "TASK": -0.133, "LAK": -0.123}, {"member": "4.17% of the Sn sites (1.1×10²¹ cm⁻³)", "HSE06": -0.319, "r²SCAN": -0.216, "TASK": -0.252, "LAK": -0.239}, {"member": "6.25% of the Sn sites (1.7×10²¹ cm⁻³)", "note": "In HSE06, r²SCAN, TASK and LAK its effect on the Fermi level is uncertain.", "HSE06": -0.448, "r²SCAN": -0.308, "TASK": -0.362, "LAK": -0.339}], "agreement": {"margin": 0.01, "all methods": {"on_each_member's_sign": {"agree": 3, "disagree": 0}, "on_each_pair's_order": {"agree": 3, "disagree": 0}}, "TASK against r²SCAN": {"on_each_member's_sign": {"agree": 3, "disagree": 0}, "on_each_pair's_order": {"agree": 3, "disagree": 0}, "mean_difference": -0.0367, "mean_absolute_difference_as_percent_of_the_mean_size": 17.3, "mean_absolute_difference_in_changes_between_members_as_percent_of_their_mean_size": 17.4}, "LAK against r²SCAN": {"on_each_member's_sign": {"agree": 3, "disagree": 0}, "on_each_pair's_order": {"agree": 3, "disagree": 0}, "mean_difference": -0.0213, "mean_absolute_difference_as_percent_of_the_mean_size": 10.0, "mean_absolute_difference_in_changes_between_members_as_percent_of_their_mean_size": 10.8}, "HSE06 against r²SCAN": {"on_each_member's_sign": {"agree": 2, "disagree": 0}, "on_each_pair's_order": {"agree": 1, "disagree": 0}, "mean_difference": -0.122, "mean_absolute_difference_as_percent_of_the_mean_size": 46.4, "mean_absolute_difference_in_changes_between_members_as_percent_of_their_mean_size": 40.2}}}, {"quantity": "the Fermi level's depth into the conduction band, in eV", "methods_and_checks": ["Plane-wave PAW calculations in VASP 6.6.1 (our patched build) of ordered supercells with the undoped lattice, on r²SCAN's structures (with rVV10 in a layered host), with no spin–orbit coupling. Our own script unfolds their bands onto the host's. The rise of the absorption edge, or of the Fermi level over the valence edge, missed our check: for 10 donors in oxides and GaN, HSE06's was always above the measured one, by a median of 0.24 eV, or 82%, and the meta-GGAs' by 0.23 to 0.29 eV. It had the right order in 39 of the 41 pairs of one lab's samples that differ by over 0.05 eV. Between two shapes of cell, for 120 donors and acceptors in r²SCAN, the dopant's effect on the Fermi level differed by a median of 0.006 eV (2% of its depth), and for one in ten by over 0.04 eV (9%). Its effect on the mass differed by under 4% of the mass for nine in ten."], "members": [{"member": "2.08% of the Sn sites (5.7×10²⁰ cm⁻³)", "r²SCAN": 0.908, "TASK": 0.836, "LAK": 0.869}, {"member": "4.17% of the Sn sites (1.1×10²¹ cm⁻³)", "HSE06": 1.378, "r²SCAN": 1.318, "TASK": 1.234, "LAK": 1.272}, {"member": "6.25% of the Sn sites (1.7×10²¹ cm⁻³)", "note": "In HSE06, r²SCAN, TASK and LAK its effect on the Fermi level is uncertain.", "HSE06": 1.706, "r²SCAN": 1.62, "TASK": 1.537, "LAK": 1.577}], "agreement": {"margin": 0.03, "all methods": {"on_each_member's_sign": {"agree": 3, "disagree": 0}, "on_each_pair's_order": {"agree": 3, "disagree": 0}}, "TASK against r²SCAN": {"on_each_member's_sign": {"agree": 3, "disagree": 0}, "on_each_pair's_order": {"agree": 3, "disagree": 0}, "mean_difference": -0.0797, "mean_absolute_difference_as_percent_of_the_mean_size": 6.2, "mean_absolute_difference_in_changes_between_members_as_percent_of_their_mean_size": 1.7}, "LAK against r²SCAN": {"on_each_member's_sign": {"agree": 3, "disagree": 0}, "on_each_pair's_order": {"agree": 3, "disagree": 0}, "mean_difference": -0.0427, "mean_absolute_difference_as_percent_of_the_mean_size": 3.3, "mean_absolute_difference_in_changes_between_members_as_percent_of_their_mean_size": 1.0}, "HSE06 against r²SCAN": {"on_each_member's_sign": {"agree": 2, "disagree": 0}, "on_each_pair's_order": {"agree": 1, "disagree": 0}, "mean_difference": 0.073, "mean_absolute_difference_as_percent_of_the_mean_size": 5.0, "mean_absolute_difference_in_changes_between_members_as_percent_of_their_mean_size": 8.6}}}, {"quantity": "the electrons' optical mass, in free electron masses", "methods_and_checks": ["Plane-wave PAW calculations in VASP 6.6.1 (our patched build) of ordered supercells with the undoped lattice, on r²SCAN's structures (with rVV10 in a layered host), with no spin–orbit coupling. Our own script unfolds their bands onto the host's. The masses missed our check against measured plasma energies: for 10 pairs of host and dopant, HSE06's median error was 32%, and the meta-GGAs' 19 to 34%. In HSE06, Mo in In₂O₃ got no mass, and counts as a miss. P in Ge was within 1%, Sn in In₂O₃ about 10% too light, C in GaAs 45% too heavy, and Nb in SrTiO₃ 65% too light. Two labs' masses for Al in ZnO themselves differ by a factor of 1.8. Between two shapes of cell, for 120 donors and acceptors in r²SCAN, the dopant's effect on the Fermi level differed by a median of 0.006 eV (2% of its depth), and for one in ten by over 0.04 eV (9%). Its effect on the mass differed by under 4% of the mass for nine in ten."], "members": [{"member": "2.08% of the Sn sites (5.7×10²⁰ cm⁻³)", "r²SCAN": 0.342, "TASK": 0.355, "LAK": 0.348}, {"member": "4.17% of the Sn sites (1.1×10²¹ cm⁻³)", "HSE06": 0.375, "r²SCAN": 0.404, "TASK": 0.41, "LAK": 0.406}, {"member": "6.25% of the Sn sites (1.7×10²¹ cm⁻³)", "note": "In HSE06, r²SCAN, TASK and LAK its effect on the Fermi level is uncertain.", "HSE06": 0.419, "r²SCAN": 0.454, "TASK": 0.456, "LAK": 0.453}], "agreement": {"margin": 0.03, "all methods": {"on_each_member's_sign": {"agree": 3, "disagree": 0}, "on_each_pair's_order": {"agree": 3, "disagree": 0}}, "TASK against r²SCAN": {"on_each_member's_sign": {"agree": 3, "disagree": 0}, "on_each_pair's_order": {"agree": 3, "disagree": 0}, "mean_difference": 0.007, "mean_absolute_difference_as_percent_of_the_mean_size": 1.7, "mean_absolute_difference_in_changes_between_members_as_percent_of_their_mean_size": 9.8}, "LAK against r²SCAN": {"on_each_member's_sign": {"agree": 3, "disagree": 0}, "on_each_pair's_order": {"agree": 3, "disagree": 0}, "mean_difference": 0.00233, "mean_absolute_difference_as_percent_of_the_mean_size": 0.7, "mean_absolute_difference_in_changes_between_members_as_percent_of_their_mean_size": 6.2}, "HSE06 against r²SCAN": {"on_each_member's_sign": {"agree": 2, "disagree": 0}, "on_each_pair's_order": {"agree": 1, "disagree": 0}, "mean_difference": -0.032, "mean_absolute_difference_as_percent_of_the_mean_size": 7.5, "mean_absolute_difference_in_changes_between_members_as_percent_of_their_mean_size": 12.0}}}, {"quantity": "the electrons' optical mass over that of the undoped host's rigid bands with as many, less one, in %", "methods_and_checks": ["Plane-wave PAW calculations in VASP 6.6.1 (our patched build) of ordered supercells with the undoped lattice, on r²SCAN's structures (with rVV10 in a layered host), with no spin–orbit coupling. Our own script unfolds their bands onto the host's. Between two shapes of cell, for 120 donors and acceptors in r²SCAN, the dopant's effect on the Fermi level differed by a median of 0.006 eV (2% of its depth), and for one in ten by over 0.04 eV (9%). Its effect on the mass differed by under 4% of the mass for nine in ten."], "members": [{"member": "2.08% of the Sn sites (5.7×10²⁰ cm⁻³)", "r²SCAN": -1.0, "TASK": -1.0, "LAK": -1.0}, {"member": "4.17% of the Sn sites (1.1×10²¹ cm⁻³)", "HSE06": -3.0, "r²SCAN": 0.0, "TASK": -1.0, "LAK": -1.0}, {"member": "6.25% of the Sn sites (1.7×10²¹ cm⁻³)", "note": "In HSE06, r²SCAN, TASK and LAK its effect on the Fermi level is uncertain.", "HSE06": -3.0, "r²SCAN": 0.0, "TASK": -1.0, "LAK": 0.0}], "agreement": {"margin": 8.0, "all methods": {"on_each_member's_sign": {"agree": 0, "disagree": 0, "too_close_to_tell": 3}, "on_each_pair's_order": {"agree": 0, "disagree": 0, "too_close_to_tell": 3}}, "TASK against r²SCAN": {"on_each_member's_sign": {"agree": 0, "disagree": 0, "too_close_to_tell": 3}, "on_each_pair's_order": {"agree": 0, "disagree": 0, "too_close_to_tell": 3}, "mean_difference": -0.667, "mean_absolute_difference_as_percent_of_the_mean_size": null, "mean_absolute_difference_in_changes_between_members_as_percent_of_their_mean_size": null}, "LAK against r²SCAN": {"on_each_member's_sign": {"agree": 0, "disagree": 0, "too_close_to_tell": 3}, "on_each_pair's_order": {"agree": 0, "disagree": 0, "too_close_to_tell": 3}, "mean_difference": -0.333, "mean_absolute_difference_as_percent_of_the_mean_size": null, "mean_absolute_difference_in_changes_between_members_as_percent_of_their_mean_size": null}, "HSE06 against r²SCAN": {"on_each_member's_sign": {"agree": 0, "disagree": 0, "too_close_to_tell": 2}, "on_each_pair's_order": {"agree": 0, "disagree": 0, "too_close_to_tell": 1}, "mean_difference": -3.0, "mean_absolute_difference_as_percent_of_the_mean_size": null, "mean_absolute_difference_in_changes_between_members_as_percent_of_their_mean_size": null}}}, {"quantity": "the rise of the vertical absorption edge with electrons, at the undoped lattice, in eV", "methods_and_checks": ["Plane-wave PAW calculations in VASP 6.6.1 (our patched build) of ordered supercells with the undoped lattice, on r²SCAN's structures (with rVV10 in a layered host), with no spin–orbit coupling. Our own script unfolds their bands onto the host's. None of these functionals has the carriers' dynamical screening, which narrows a real doped crystal's gap, and only the hybrid has part of their exchange. The rise of the absorption edge, or of the Fermi level over the valence edge, missed our check: for 10 donors in oxides and GaN, HSE06's was always above the measured one, by a median of 0.24 eV, or 82%, and the meta-GGAs' by 0.23 to 0.29 eV. It had the right order in 39 of the 41 pairs of one lab's samples that differ by over 0.05 eV."], "members": [{"member": "2.08% of the Sn sites (5.7×10²⁰ cm⁻³)", "r²SCAN": 0.864, "TASK": 0.774, "LAK": 0.816}, {"member": "4.17% of the Sn sites (1.1×10²¹ cm⁻³)", "HSE06": 1.134, "r²SCAN": 1.177, "TASK": 1.061, "LAK": 1.11}, {"member": "6.25% of the Sn sites (1.7×10²¹ cm⁻³)", "note": "In HSE06, r²SCAN, TASK and LAK its effect on the Fermi level is uncertain.", "HSE06": 1.318, "r²SCAN": 1.376, "TASK": 1.243, "LAK": 1.302}], "agreement": {"margin": 0.03, "all methods": {"on_each_member's_sign": {"agree": 3, "disagree": 0}, "on_each_pair's_order": {"agree": 3, "disagree": 0}}, "TASK against r²SCAN": {"on_each_member's_sign": {"agree": 3, "disagree": 0}, "on_each_pair's_order": {"agree": 3, "disagree": 0}, "mean_difference": -0.113, "mean_absolute_difference_as_percent_of_the_mean_size": 9.9, "mean_absolute_difference_in_changes_between_members_as_percent_of_their_mean_size": 8.4}, "LAK against r²SCAN": {"on_each_member's_sign": {"agree": 3, "disagree": 0}, "on_each_pair's_order": {"agree": 3, "disagree": 0}, "mean_difference": -0.063, "mean_absolute_difference_as_percent_of_the_mean_size": 5.5, "mean_absolute_difference_in_changes_between_members_as_percent_of_their_mean_size": 5.1}, "HSE06 against r²SCAN": {"on_each_member's_sign": {"agree": 2, "disagree": 0}, "on_each_pair's_order": {"agree": 1, "disagree": 0}, "mean_difference": -0.0505, "mean_absolute_difference_as_percent_of_the_mean_size": 4.0, "mean_absolute_difference_in_changes_between_members_as_percent_of_their_mean_size": 7.5}}}, {"quantity": "the lattice's mean linear strain over the dopants' density, in Å³", "methods_and_checks": ["r²SCAN in VASP 6.6.1 (our patched build): the stress of an ordered supercell, relaxed at the undoped lattice, over the host's stiffness. Against measured lattices, for 17 dopants in Si, Ge, diamond, GaAs, GaSb and two oxides, the median error in the strain over the dopants' density was 0.25 Å³, or 9%, with every sign right, which passed our check. In those oxides, Nb's in SrTiO₃ was 1% too large, and Sn's in In₂O₃ 37% too small. It has no layered host."], "members": [{"member": "2.08% of the Sn sites (5.7×10²⁰ cm⁻³)", "r²SCAN": -2.76}, {"member": "4.17% of the Sn sites (1.1×10²¹ cm⁻³)", "r²SCAN": -2.77}, {"member": "6.25% of the Sn sites (1.7×10²¹ cm⁻³)", "note": "In HSE06, r²SCAN, TASK and LAK its effect on the Fermi level is uncertain.", "r²SCAN": -2.76}]}]}